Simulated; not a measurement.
{"material": "R-3m Y₂C(0001) on I4/mmm TiAl₃(101)", "family": "joints between two conductors", "design": {"substrate": "TiAl3", "film": "Y2C", "fit": 1}, "method": "One abrupt interface between two stoichiometric slabs in vacuum, at 0 K, with the film strained to the substrate. Each crystal was relaxed beforehand in r²SCAN+rVV10 in VASP. The learned potential PET-MAD ranked its faces and endings, and with D3 chose the arrangement, and but for a ferromagnet set the film's thinning and inner displacements and each slab's far face, which DFT holds as they are. r²SCAN+rVV10 in our DFT code (PAW, 480 eV, dipole correction) relaxed up to 6 Å on each side of the interface, and the same atoms of each slab alone, for up to three pairs of endings. The values are those of the pair with the highest work of separation less what its two cuts cost in the potential.", "check_against_measurements": {"summary": "The works were compared with published values for 30 pairs. The 6 pairs of solid elements, whose values rest on estimated surface energies, were 0.27 J/m² off (root mean square), but the 24 of a metal on a carbide, nitride or boride, mostly measured as liquid drops and then raised by 28% (the median by which the solid metals' calculated surface energies exceed their liquids' measured surface tensions), were 1.3 J/m² too high on average, and their differences hardly beat predicting none (1.15 against 1.26 J/m²). The work functions of 41 faces, nearly all of elements, were 0.31 eV off, and 0.11 eV too low on average. Works between other compounds, and the distance, are unchecked. About a fifth of the library was added after this comparison: most of its magnets, ordered alloys and semimetals, every crystal of over 24 atoms, and those with Pr, Nd or a noble gas.", "properties": {"work of separation": {"bar": "missed, with an error in a change of 1.18 J/m², against a bar of 0.45 and 1.44 for predicting no change", "least_change_taken_as_resolved": "1.45 J/m²"}, "contact potential": {"bar": "missed, with an error in a change of 0.41 eV, against a bar of 0.30 and 0.82 for predicting no change", "least_change_taken_as_resolved": "0.45 eV"}}}, "known_limit": "Where a line on other endings gives only their values, their warnings weren't printed. Such an ending may have a field, charge in its bands, next to no gap or rearranged atoms, as about half of those in a test of junctions did.", "warnings": ["Nothing tests whether the two crystals would react, or whether this interface could be grown. Other faces, endings or oxygen contents can give very different values."], "substrate": {"formula": "TiAl3", "space_group": "I4/mmm", "lattice_lengths_A": [3.816, 3.816, 8.548], "face": "(101)", "cells_in_the_ending": 1, "outer_planes_before_relaxing": "Al, Ti at 0.9 Å, Al at 1.7 Å, Al at 2.6 Å", "bare_work_function_eV": 4.47}, "film": {"formula": "Y2C", "space_group": "R-3m", "lattice_lengths_A": [3.61, 3.61, 18.305], "face": "(0001)", "cells_in_the_ending": 1, "outer_planes_before_relaxing": "Y, C at 1.3 Å, Y at 2.7 Å", "bare_work_function_eV": 3.99}, "fit": "8 cells of Y₂C(0001) on 5 of TiAl₃(101), with [1-210] along [1-3-1], in 89.3 Å² and 128 atoms; the film is strained by +2.4% and −3.4% in the plane and +0.5% along its normal", "values": {"work_of_separation_J_per_m2": 2.47, "shortest_distance_across_A": 2.88, "contact_potential_eV": -0.48}, "standard_errors": {"work_of_separation_J_per_m2": 0.13, "contact_potential_eV": 0.2, "shortest_distance_across_A": 0.03}, "definitions": {"work_of_separation_J_per_m2": "The energy to part the interface into two relaxed slabs, with the film still strained.", "shortest_distance_across_A": "The shortest distance between an atom of the substrate and one of the film.", "contact_potential_eV": "The film's work function less the substrate's, on the bare faces that join.", "standard_errors": "Rough allowances for tied endings, a field in a slab or charge in r²SCAN's bands. They aren't statistical, and leave out the method's own error."}, "search": ["the learned potential PET-MAD, with D3's dispersion, relaxed 32 placings of 2 pairs of endings, and has a work of separation of 2.33 J/m² for this one", "TiAl₃ ends, before relaxing and in one cell of its face, in Al, Ti at 0.9 Å, Al at 1.7 Å, Al at 2.6 Å", "Y₂C ends, before relaxing and in one cell of its face, in Y, C at 1.3 Å, Y at 2.7 Å"], "other_endings": ["in the same DFT with TiAl₃ ending in Al, Al at 0.9 Å, Ti at 1.7 Å, Al at 2.6 Å, which ranks 0.26 J/m² behind: contact potential −0.08 eV and work of separation 2.21 J/m²", "another pair of endings ties with the first, in this ranking or in the potential's alone, so its values could have come first"], "bonding": "shortest distance across 2.88 Å (Y–Al, the film's atom first); contacts within 1.17 times their covalent radii and 0.7 Å of both atoms' shortest: Y–Al 13.4 per nm² at 2.88–3.55 Å, Y–Ti 5.6 per nm² at 3.32–3.72 Å", "structure": {"cell_A": [[5.723, 4.681, 0.0], [-7.631, 9.361, 0.0], [0.0, 0.0, 38.4]], "symbols": "Al Al Ti Al Al Al Ti Al Al Al Ti Al Al Al Ti Al Al Al Ti Al Al Al Ti Al Al Al Ti Al Al Al Ti Al Al Al Ti Al Al Al Ti Al Al Al Ti Al Al Al Ti Al Al Al Ti Al Al Al Ti Al Al Al Ti Al Al Al Ti Al Al Al Ti Al Al Al Ti Al Al Al Ti Al Al Al Ti Al Y C Y Y C Y Y C Y Y C Y Y C Y Y C Y Y C Y Y C Y Y C Y Y C Y Y C Y Y C Y Y C Y Y C Y Y C Y Y C Y", "substrate_atoms": 80, "positions_from_the_learned_potential_A": [[-1.91, 12.9, 7.14], [-0.0, 11.22, 7.88], [-1.91, 9.37, 8.72], [-1.91, 12.09, 9.65], [-0.0, 10.14, 10.49], [-5.73, 8.2, 11.35], [-1.91, 10.93, 12.22], [-1.91, 13.66, 13.09], [-5.72, 7.03, 13.96], [-1.9, 9.76, 14.82], [-1.92, 12.48, 15.68], [-0.01, 10.53, 16.6], [-5.75, 8.57, 17.42], [-1.96, 11.29, 18.33], [-3.82, 9.34, 19.19], [-5.85, 7.6, 19.91], [-0.0, 8.22, 7.14], [1.9, 6.54, 7.88], [-0.0, 4.69, 8.72], [-0.0, 7.41, 9.65], [1.91, 5.46, 10.49], [1.91, 8.2, 11.35], [-0.0, 6.25, 12.22], [-0.0, 8.98, 13.09], [1.91, 7.03, 13.96], [0.0, 5.09, 14.82], [0.01, 7.82, 15.69], [1.94, 5.88, 16.55], [1.92, 8.61, 17.44], [0.05, 6.63, 18.31], [-1.83, 4.67, 19.18], [2.07, 7.45, 19.92], [-3.82, 8.22, 7.14], [-1.91, 6.54, 7.88], [-3.82, 4.69, 8.72], [-3.82, 7.41, 9.65], [-1.91, 5.46, 10.49], [-1.91, 8.2, 11.35], [-3.82, 6.25, 12.22], [-3.82, 8.98, 13.09], [-1.91, 7.03, 13.96], [-3.82, 5.09, 14.83], [-3.81, 7.81, 15.7], [-1.9, 5.87, 16.58], [-1.9, 8.56, 17.47], [-3.83, 6.62, 18.38], [-0.0, 9.36, 19.25], [-1.84, 7.39, 19.99], [1.9, 3.54, 7.14], [-3.82, 11.22, 7.88], [-5.73, 9.37, 8.72], [1.91, 2.73, 9.65], [-3.82, 10.14, 10.49], [3.81, 3.52, 11.35], [1.91, 1.57, 12.22], [1.91, 4.3, 13.09], [-3.82, 11.71, 13.96], [-5.72, 9.75, 14.81], [1.91, 3.13, 15.65], [-3.81, 10.51, 16.55], [3.8, 3.87, 17.39], [1.86, 1.89, 18.19], [5.63, 4.68, 19.17], [-4.09, 12.04, 19.92], [-1.91, 3.54, 7.14], [-0.0, 1.86, 7.88], [3.81, 4.69, 8.72], [-1.91, 2.73, 9.65], [-0.0, 0.78, 10.49], [-0.0, 3.52, 11.35], [3.82, 6.25, 12.22], [-1.91, 4.3, 13.09], [-0.0, 2.35, 13.96], [3.81, 5.08, 14.8], [-1.9, 3.15, 15.68], [-0.02, 1.15, 16.52], [0.04, 3.91, 17.41], [3.9, 6.64, 18.28], [1.97, 4.73, 19.14], [0.18, 2.79, 19.98], [-1.9, 5.47, 31.26], [-2.7, 3.53, 29.95], [-0.65, 3.92, 28.57], [-2.65, 3.41, 25.16], [-0.62, 3.85, 23.79], [-1.92, 5.37, 22.5], [-2.38, 8.98, 31.26], [-3.18, 7.04, 29.95], [-1.12, 7.43, 28.57], [-3.15, 7.0, 25.19], [-1.14, 7.37, 23.88], [-2.37, 9.01, 22.47], [0.96, 7.81, 31.26], [0.16, 5.87, 29.95], [2.22, 6.26, 28.57], [0.17, 5.76, 25.16], [2.21, 6.21, 23.83], [0.86, 7.79, 22.53], [-5.24, 6.64, 31.26], [-0.32, 9.38, 29.95], [-3.99, 5.09, 28.57], [-0.29, 9.32, 25.22], [-3.93, 5.02, 23.9], [-5.12, 6.58, 22.52], [-5.72, 10.15, 31.26], [-6.52, 8.21, 29.95], [-4.46, 8.6, 28.57], [-6.46, 8.21, 25.11], [-4.42, 8.58, 23.8], [-5.7, 10.14, 22.24], [1.43, 4.3, 31.26], [0.63, 2.36, 29.95], [2.69, 2.75, 28.57], [0.7, 2.28, 25.02], [2.76, 2.72, 23.72], [1.45, 4.3, 22.4], [-2.86, 12.49, 31.26], [-3.66, 10.55, 29.95], [-1.6, 10.94, 28.57], [-3.63, 10.52, 25.1], [-1.5, 10.9, 23.83], [-2.71, 12.48, 22.42], [-1.43, 1.96, 31.26], [3.5, 4.7, 29.95], [-0.17, 0.41, 28.57], [3.54, 4.63, 25.08], [-0.14, 0.37, 23.72], [-1.5, 1.9, 22.33]], "relaxed_positions_A": [[-1.91, 12.9, 7.14], [-0.0, 11.22, 7.88], [-1.91, 9.37, 8.72], [-1.91, 12.09, 9.65], [-0.0, 10.14, 10.49], [-5.73, 8.2, 11.35], [-1.91, 10.93, 12.22], [-1.91, 13.66, 13.09], [-5.72, 7.03, 13.96], [-1.9, 9.76, 14.84], [-1.92, 12.48, 15.7], [-0.01, 10.54, 16.62], [-5.77, 8.57, 17.46], [-1.99, 11.3, 18.35], [-3.83, 9.33, 19.22], [-5.89, 7.53, 19.95], [-0.0, 8.22, 7.14], [1.9, 6.54, 7.88], [-0.0, 4.69, 8.72], [-0.0, 7.41, 9.65], [1.91, 5.46, 10.49], [1.91, 8.2, 11.35], [0.0, 6.25, 12.22], [0.0, 8.98, 13.09], [1.91, 7.03, 13.96], [-0.0, 5.1, 14.83], [0.01, 7.82, 15.72], [1.93, 5.89, 16.58], [1.92, 8.63, 17.48], [0.05, 6.65, 18.35], [-1.82, 4.66, 19.21], [2.09, 7.41, 19.96], [-3.82, 8.22, 7.14], [-1.91, 6.54, 7.88], [-3.82, 4.69, 8.72], [-3.82, 7.41, 9.65], [-1.91, 5.46, 10.49], [-1.91, 8.2, 11.35], [-3.82, 6.25, 12.22], [-3.82, 8.98, 13.09], [-1.91, 7.03, 13.96], [-3.82, 5.09, 14.85], [-3.82, 7.81, 15.73], [-1.9, 5.87, 16.61], [-1.9, 8.56, 17.51], [-3.84, 6.62, 18.42], [-0.01, 9.37, 19.29], [-1.83, 7.35, 20.03], [1.9, 3.54, 7.14], [-3.82, 11.22, 7.88], [-5.73, 9.37, 8.72], [1.91, 2.73, 9.65], [-3.82, 10.14, 10.49], [3.81, 3.52, 11.35], [1.91, 1.57, 12.22], [1.91, 4.3, 13.09], [-3.82, 11.71, 13.96], [-5.72, 9.75, 14.83], [1.9, 3.13, 15.68], [-3.81, 10.51, 16.57], [3.8, 3.88, 17.43], [1.86, 1.9, 18.2], [5.62, 4.69, 19.23], [-4.09, 11.98, 19.96], [-1.91, 3.54, 7.14], [-0.0, 1.86, 7.88], [3.81, 4.69, 8.72], [-1.91, 2.73, 9.65], [-0.0, 0.78, 10.49], [-0.0, 3.52, 11.35], [3.82, 6.25, 12.22], [-1.91, 4.3, 13.09], [0.0, 2.35, 13.96], [3.8, 5.08, 14.81], [-1.9, 3.15, 15.71], [-0.02, 1.16, 16.54], [0.05, 3.93, 17.44], [3.9, 6.65, 18.29], [1.98, 4.71, 19.19], [0.18, 2.75, 20.0], [-1.9, 5.44, 31.24], [-2.7, 3.5, 29.94], [-0.64, 3.89, 28.55], [-2.65, 3.39, 25.15], [-0.61, 3.85, 23.8], [-1.92, 5.34, 22.5], [-2.38, 8.95, 31.24], [-3.18, 7.01, 29.94], [-1.12, 7.4, 28.55], [-3.14, 6.97, 25.2], [-1.13, 7.35, 23.9], [-2.35, 9.0, 22.49], [0.96, 7.78, 31.24], [0.16, 5.84, 29.94], [2.22, 6.23, 28.55], [0.18, 5.74, 25.17], [2.21, 6.18, 23.85], [0.85, 7.75, 22.56], [-5.24, 6.61, 31.24], [-0.32, 9.35, 29.94], [-3.98, 5.06, 28.55], [-0.28, 9.3, 25.22], [-3.94, 4.99, 23.88], [-5.11, 6.56, 22.55], [-5.72, 10.12, 31.24], [-6.52, 8.18, 29.94], [-4.46, 8.57, 28.55], [-6.45, 8.19, 25.13], [-4.4, 8.56, 23.82], [-5.67, 10.12, 22.24], [1.44, 4.27, 31.24], [0.64, 2.33, 29.94], [2.7, 2.72, 28.55], [0.69, 2.26, 25.04], [2.76, 2.7, 23.75], [1.47, 4.26, 22.43], [-2.85, 12.46, 31.24], [-3.65, 10.52, 29.94], [-1.6, 10.91, 28.55], [-3.63, 10.51, 25.11], [-1.49, 10.88, 23.85], [-2.69, 12.45, 22.45], [-1.42, 1.93, 31.24], [3.5, 4.67, 29.94], [-0.17, 0.38, 28.55], [3.55, 4.61, 25.1], [-0.15, 0.35, 23.77], [-1.5, 1.86, 22.33]], "largest_force_eV_per_A": 0.021}, "run_times": ["structure search with the learned potential PET-MAD and D3 (128 atoms): 125 s on 16 vCPUs (AMD EPYC).", "r²SCAN+rVV10 relaxation of a slab in our DFT code, 4 runs (80 to 128 atoms): 26 to 140 s each on 16 vCPUs (AMD EPYC).", "r²SCAN+rVV10 single point of a slab in our DFT code, 4 runs (80 to 128 atoms): 21 to 433 s each on 16 vCPUs (AMD EPYC, Intel Xeon).", "r²SCAN+rVV10 relaxation of a slab in our DFT code (48 atoms): 142 s on 16 vCPUs (Intel Xeon).", "r²SCAN+rVV10 single point of a slab in our DFT code (48 atoms): 77 s on 16 vCPUs (AMD EPYC)."]}